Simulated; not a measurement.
{"property": "formation energy and charge levels of a defect in a 2D semiconductor or insulator", "host": "monolayer InSe (GaSe type)", "formula": "InSe", "defect": "P on a site of Se", "symbol": "P_Se", "series": ["Atoms on a site of Se, in monolayer InSe, with what is put in changing", "Monolayers with P on the site of an anion, with the host changing"], "method": "Plane-wave PAW DFT in our DFT code, on a free-standing monolayer that repeats only in its plane, with no symmetry and no vibrations. r²SCAN+rVV10 made 65 rough relaxations in a cell of 36 sites at one k-point, from different sites, remade bonds, random moves and net spins, and from the lowest neutral shapes among 120 relaxations in the learned potential PET-MAD and in another. r²SCAN+rVV10 relaxed the lowest few at each charge in the main cell of 144 sites at Γ, and HSE06, which has no dispersion here, relaxed the lowest few of those, and each charge's shape at the next. r²SCAN+rVV10 also tried HSE06's lowest. rev-vdW-DF2 relaxed only r²SCAN+rVV10's lowest, or failing that HSE06's. Each of these three functionals has its own lattice, which is held. Forces were brought under 0.025 eV/Å. The charges from −2 to +2 were tried. The screened hybrid is a single point on HSE06's structure. It is r²SCAN with a share of exact exchange that follows the sheet's calculated screening, from 14% at short range to 100% at long range. Spin–orbit coupling is only in the values that name it, which are single points with any moment along the normal. Each listed charge's lowest state in the main cell was tested by our DFT code's search for lower electronic states. A charged cell is corrected to a lone defect by our own form of the dielectric-slab correction (after Komsa and others, Phys. Rev. X 4, 031044), with r²SCAN+rVV10's static polarisabilities and the far atoms' potentials.", "lab_check_and_known_error": "This kind missed its lab check for levels, sites and ionisation energies, and passed it for the type of doping. The levels were measured by tunnelling in Mo and W dichalcogenides on substrates, while these sheets are free, and are themselves uncertain by 0.1 to 0.35 eV. With spin–orbit shifts added, HSE06's one-electron levels missed 21 measured depths by 0.30 eV on average (14% of the gap, against a mark of 10%), mostly by being shallower, and ordered 87% of clearly different pairs rightly. Its charge transition levels missed 12 by 0.29 eV (15%), the screened hybrid's by 0.27 (14%), and both ordered only 55% rightly. HSE06 had the measured type of doping in 24 of 26 cases, and the site, shape or spin in 10 of 14, some of them measured on thicker crystals, and two hosts' ionisation energies missed by 3% on average. Before doubtful measurements were set aside those were 25 of 29, 10 of 15 and, for three hosts, 6%. No formation energy was checked against a measurement. In r²SCAN+rVV10, and mostly in Mo and W dichalcogenides, a cell about twice as large moved formation energies and levels by 0.02 eV on average (under 1% of the mean energy or gap), though a shallow carrier's can move by 0.2. In that functional VASP repeated 49 formation energies to 0.02 eV on average (0.7% of their mean size), and 99 levels to under 0.01 eV (0.3% of the gap). In 59 cases from across this kind, a search with three times the starts found an HSE06 state that was over 0.1 eV lower (4% of a typical gap) at 10 of 195 charges, by up to 0.85 eV, though at none in a Mo or W dichalcogenide.", "definitions": "A defect counts as named while its guests stay near their sites and no other atom leaves its own by most of a bond. Other defects of the same atoms, such as swaps, weren't searched in full. Charge transition levels are thermodynamic, between the lowest shapes and spins found at each charge, and include the weakly screened energy of charging a sheet in vacuum. Of the band gaps, only the screened hybrid's and G₀W₀'s have that energy too, so a level just beyond another method's edge (a negative depth) can be inside a free sheet's gap. The screened hybrid's depths can be a few tenths of an eV too large, as its gap is mostly wider than G₀W₀'s and lacks spin–orbit coupling. A substrate or a dielectric would narrow the gap, and make donors and acceptors shallower. A carrier spreads over the cell if its mean weight on the outer half of the atoms is over 60% of that on all. A charge that is only such a carrier isn't counted, and a method that doesn't hold a charge has no value for its levels. A defect that is positive at mid-gap acts as a donor, and one that is negative as an acceptor, while a neutral one may still be a deep trap. There two charges are given where a level lies within 0.1 eV, and a neutral defect's spread carrier counts as given up. The screening length is 2π times the in-plane polarisability. One-electron levels are Kohn–Sham eigenvalues above that method's valence band, aligned by the far atoms with no charge correction. They're among the ten bands on either side of the last filled one, less those that spread over the cell. Without spin or spin–orbit coupling each holds two electrons. HSE06's solid reservoirs have r²SCAN+rVV10's cells, which are scaled to its own minimum unless they hold layers, chains or molecules. In a limit that is rich in one of the host's elements, the monolayer sets the other's, and no further compound is considered. A method in which the monolayer is unstable against its elements has no such limits. Heights count from the bent sheet, and nearest atoms are in Å from the defect's middle, with z along the normal. Moments are Hirshfeld's. A small v is a vacancy.", "notes": ["In HSE06 the level to the charge +2 lies well inside the valence band, and isn't listed.", "At the charge -2, r²SCAN+rVV10 didn't hold a further electron at the defect."], "host_values": {"lattice_constants_Å": {"HSE06": [4.039], "r²SCAN+rVV10": [4.007], "rev-vdW-DF2": [4.049]}, "bonds_in_HSE06_Å": {"In–Se": [2.65], "In–In": [2.8]}, "band_gap_eV": {"HSE06": 2.27, "screened hybrid": 3.18, "r²SCAN+rVV10": 2.07, "rev-vdW-DF2": 1.46, "r²SCAN+rVV10 with spin–orbit coupling": 2.05, "G₀W₀ from r²SCAN, on HSE06's structure": 3.02}, "valence_band_from_the_vacuum_eV": {"HSE06": -6.43, "screened hybrid": -6.95, "r²SCAN+rVV10": -6.27, "rev-vdW-DF2": -6.16, "r²SCAN+rVV10 with spin–orbit coupling": -6.24}, "static_screening_length_in_r²SCAN+rVV10_Å": 40.1, "carriers_trapped_by_the_perfect_sheet": {"about": "In the same cells and methods, the sheet with no defect was searched for a pair of holes or of electrons that traps itself, from joined atoms and broken bonds, and in HSE06 for a single carrier, from a few distortions. A positive depth means that they are lower trapped than in the band, and a negative one that the state is metastable. No barrier to trapping was calculated, and none of this was checked against a measurement.", "states": [{"carriers": "a hole", "structure_in_HSE06": "No bond is made or broken. The largest moment is 0.09 μB, on Se.", "transition": "(+1/0)", "above_the_valence_band_eV": {"HSE06": -0.24, "screened hybrid": 0.2}}, {"carriers": "two holes", "structure_in_HSE06": "One In lies 1.09 Å outwards from a site of In, with 3 Se at 2.52 Å. One In lies 1.09 Å outwards from a site of In, with 3 Se at 2.52 Å. Those two sites are 2.80 Å apart, one above the other.", "transition": "(+2/0)", "above_the_valence_band_eV": {"HSE06": -0.41, "screened hybrid": -0.05, "r²SCAN+rVV10": -0.74}}]}, "formation_energy_eV_per_formula_unit": {"HSE06": -1.29, "r²SCAN+rVV10": -1.2, "rev-vdW-DF2": -0.89}}, "formation_energy_when_neutral_eV": {"from black P and solid Se (P3_121)": {"HSE06": 2.05, "r²SCAN+rVV10": 2.01, "rev-vdW-DF2": 1.85}, "on the two limits": "They are lower bounds, since a guest's own compounds with the host's elements may form first, which can raise them by several eV.", "In-rich, with P from black P": {"HSE06": 0.76, "r²SCAN+rVV10": 0.81, "rev-vdW-DF2": 0.96}, "Se-rich, with P from black P": {"HSE06": 2.05, "r²SCAN+rVV10": 2.01, "rev-vdW-DF2": 1.85}}, "charge_with_the_Fermi_level_at_mid_gap": {"HSE06": "0 or -1", "screened hybrid": "0 or -1", "r²SCAN+rVV10": "0 or -1", "rev-vdW-DF2": "0 or -1"}, "charges_stable_within_the_gap": {"HSE06": [1, 0, -1], "screened hybrid": [1, 0, -1]}, "charge_transition_levels": [{"transition": "(+1/0)", "from_the_vacuum_eV": {"HSE06": -5.81, "screened hybrid": -6.01, "r²SCAN+rVV10": -5.93, "rev-vdW-DF2": -5.9, "r²SCAN+rVV10 with spin–orbit coupling": -5.93}, "above_the_valence_band_eV": {"HSE06": 0.63, "screened hybrid": 0.93, "r²SCAN+rVV10": 0.34, "rev-vdW-DF2": 0.26, "r²SCAN+rVV10 with spin–orbit coupling": 0.31}, "below_the_conduction_band_eV": {"HSE06": 1.64, "screened hybrid": 2.25, "r²SCAN+rVV10": 1.73, "rev-vdW-DF2": 1.2, "r²SCAN+rVV10 with spin–orbit coupling": 1.74}}, {"transition": "(0/-1)", "from_the_vacuum_eV": {"HSE06": -5.3, "screened hybrid": -5.33, "r²SCAN+rVV10": -5.3, "rev-vdW-DF2": -5.36, "r²SCAN+rVV10 with spin–orbit coupling": -5.3}, "above_the_valence_band_eV": {"HSE06": 1.14, "screened hybrid": 1.61, "r²SCAN+rVV10": 0.97, "rev-vdW-DF2": 0.8, "r²SCAN+rVV10 with spin–orbit coupling": 0.94}, "below_the_conduction_band_eV": {"HSE06": 1.13, "screened hybrid": 1.57, "r²SCAN+rVV10": 1.1, "rev-vdW-DF2": 0.66, "r²SCAN+rVV10 with spin–orbit coupling": 1.11}}], "agreement_of_the_methods": "HSE06, r²SCAN+rVV10 and rev-vdW-DF2 agree on the sign of the formation energy from the elements, and span 0.20 eV, or 10% of the largest. HSE06, screened hybrid, r²SCAN+rVV10 and rev-vdW-DF2 agree on its charge at mid-gap, though a level lies close to there. From the vacuum, the 4 functionals' (+1/0) levels span 0.20 eV, or 9% of HSE06's gap. From the vacuum, the 4 functionals' (0/-1) levels span 0.06 eV, or 3% of HSE06's gap.", "states": [{"charge": 1, "method": "HSE06", "net_spin_μB": 0, "structure": "One P lies 1.62 Å inwards and 0.52 Å sideways from a site of Se, with 4 In at 2.45, 2.63 and 2.67 (×2) Å. Of the host's atoms, these have drawn apart: In–In from 2.80 to 3.75 Å. The sheet bends by 0.4 Å across the cell.", "Bader_charges_e": ["P -0.97"], "one_electron_levels_in_the_gap_eV": {"HSE06": [], "r²SCAN+rVV10 with spin–orbit coupling": ["1.93 (×2): empty"]}, "charge_correction_eV": 0.7, "nearest_atoms": ["P -0.22 0.13 0.98", "In -1.97 1.14 2.38", "In -1.35 0.78 -1.30", "In 0.10 -2.53 0.94", "In 2.24 1.17 0.94", "Se 4.07 -0.10 2.38", "Se 2.12 -3.47 2.38", "Se 2.25 3.26 2.55", "Se -1.70 -3.58 2.55", "In 0.31 -2.64 -1.83", "In 2.44 1.05 -1.83", "Se 0.38 -0.22 -2.97"], "next_states_found": [{"higher_by_eV": {"HSE06": 0.67}, "net_spin_μB": 0, "structure": "One P lies 0.47 Å inwards from a site of Se, with 3 In at 2.50 Å."}]}, {"charge": 0, "method": "HSE06", "net_spin_μB": 1, "structure": "One P lies 0.33 Å inwards from a site of Se, with 3 In at 2.53 Å.", "largest_moments_μB": ["P 0.57"], "Bader_charges_e": ["P -0.72"], "one_electron_levels_in_the_gap_eV": {"HSE06": ["0.15: up, filled, 50% on Se, 34% on In, 16% on P", "0.02 (×2): down, filled, 63% on Se, 35% on In", "1.20: down, empty, 48% on P, 31% on In, 21% on Se"], "r²SCAN+rVV10 with spin–orbit coupling": ["0.01 (×2): filled", "0.15: filled", "0.79: empty"]}, "nearest_atoms": ["P 0.00 0.00 2.35", "In 0.00 -2.36 1.46", "In -2.05 1.18 1.46", "In 2.04 1.18 1.45", "Se -2.04 3.53 2.67", "Se 4.07 0.00 2.67", "Se 2.04 3.52 2.67", "Se -4.07 0.00 2.68", "Se -2.04 -3.53 2.67", "Se 2.04 -3.53 2.67"], "next_states_found": [{"higher_by_eV": {"HSE06": 0.66}, "net_spin_μB": 1, "structure": "One In lies 1.68 Å outwards and 0.16 Å sideways from a site of In, with 1 P at 2.56 Å and 2 Se at 2.69 Å. From it, that site's other neighbours are 1 In at 4.30 Å. One P lies 1.45 Å inwards and 0.57 Å sideways from a site of Se, with 4 In at 2.56, 2.60 and 2.62 (×2) Å. Those two sites are 2.64 Å apart. The sheet bends by 0.4 Å across the cell."}]}, {"charge": -1, "method": "HSE06", "net_spin_μB": 0, "structure": "One P lies 0.12 Å outwards from a site of Se, with 3 In at 2.52 Å.", "Bader_charges_e": ["P -0.81"], "one_electron_levels_in_the_gap_eV": {"HSE06": ["0.12 (×2): filled, 61% on Se, 36% on In", "0.52: filled, 35% on In, 35% on Se, 30% on P"], "r²SCAN+rVV10 with spin–orbit coupling": ["0.12 (×4): filled", "0.51 (×2): filled"]}, "charge_correction_eV": 0.69, "nearest_atoms": ["P 0.00 0.00 2.85", "In -1.87 1.08 1.55", "In 0.00 -2.16 1.55", "In 1.87 1.08 1.55", "Se 2.03 -3.51 2.69", "Se 4.05 0.00 2.69", "Se -2.03 -3.51 2.69", "Se -2.03 3.51 2.69", "Se 2.03 3.51 2.69", "Se -4.06 0.00 2.69"]}], "lowest_neutral_shapes_of_the_search": [{"method": "r²SCAN+rVV10, roughly, in the small cell", "above_the_lowest_eV": 0.0, "net_spin_μB": 1, "structure": "One P lies 0.29 Å inwards from a site of Se, with 3 In at 2.51 Å."}, {"method": "r²SCAN+rVV10, roughly, in the small cell", "above_the_lowest_eV": 0.79, "net_spin_μB": 1, "structure": "One In lies 1.69 Å outwards from a site of In, with 1 P at 2.56 Å and 2 Se at 2.67 Å. From it, that site's other neighbours are 1 In at 4.28 Å. One P lies 1.43 Å inwards and 0.60 Å sideways from a site of Se, with 4 In at 2.56, 2.59 and 2.61 (×2) Å. Those two sites are 2.64 Å apart. The sheet bends by 0.1 Å across the cell."}, {"method": "r²SCAN+rVV10, roughly, in the small cell", "above_the_lowest_eV": 0.8, "net_spin_μB": 1, "structure": "One P lies 1.46 Å inwards and 0.64 Å sideways from a site of Se, with 4 In at 2.54, 2.60 (×2) and 2.62 Å. Of the host's atoms, these have drawn apart: In–In from 2.78 to 3.25 Å. The sheet bends by 0.1 Å across the cell."}], "run_times": ["r²SCAN+rVV10 single point in our DFT code (36 atoms): 12 s on 4 vCPUs (AMD EPYC).", "r²SCAN+rVV10 rough relaxations of the search, up to eight in turn, in our DFT code, 16 runs (36 atoms): 41 to 1,072 s each on 4 vCPUs (AMD EPYC, Intel Xeon).", "relaxations with a learned potential, and not DFT (36 atoms): 2 s on one shared H100.", "relaxations with the learned potential PET-MAD, and not DFT (36 atoms): 71 s on 16 vCPUs (AMD EPYC).", "r²SCAN+rVV10 single point in our DFT code, 6 runs (144 atoms): 79 to 188 s each on 16 vCPUs (AMD EPYC).", "r²SCAN+rVV10 relaxation in our DFT code, 8 runs (144 atoms): 169 to 768 s each on 16 vCPUs (AMD EPYC, Intel Xeon).", "HSE06 single point in our DFT code (144 atoms): 15 s on one H200.", "HSE06 relaxation in our DFT code (144 atoms): 3,620 s on 16 vCPUs (Intel Xeon).", "HSE06 relaxation in our DFT code, 8 runs (144 atoms): 14 to 38 s each on one H200.", "HSE06 relaxation in our DFT code, 3 runs (144 atoms): 18 to 46 s each on one H100.", "HSE06 search for a lower electronic state in our DFT code (144 atoms): 47 s on one H100.", "r²SCAN+rVV10 search for a lower electronic state in our DFT code, 3 runs (144 atoms): 373 to 758 s each on 16 vCPUs (AMD EPYC, Intel Xeon).", "screened hybrid single point in our DFT code (144 atoms): 53 s on one H200.", "screened hybrid single point with a search for a lower electronic state in our DFT code (144 atoms): 199 s on one H100.", "rev-vdW-DF2 single point in our DFT code (144 atoms): 48 s on 16 vCPUs (AMD EPYC).", "rev-vdW-DF2 relaxation with a search for a lower electronic state in our DFT code, 4 runs (144 atoms): 146 to 1,650 s each on 16 vCPUs (AMD EPYC, Intel Xeon).", "r²SCAN+rVV10 spin–orbit single point in our DFT code (144 atoms): 18 s on one H200.", "r²SCAN+rVV10 spin–orbit single point with a search for a lower electronic state in our DFT code (144 atoms): 54 s on one H100.", "HSE06 search for a lower electronic state in our DFT code, 3 runs (144 atoms): 42 to 57 s each on one H200.", "screened hybrid single point with a search for a lower electronic state in our DFT code, 3 runs (144 atoms): 72 to 164 s each on one H200.", "r²SCAN+rVV10 spin–orbit single point with a search for a lower electronic state in our DFT code, 3 runs (144 atoms): 15 to 48 s each on one H200.", "r²SCAN+rVV10 search for a lower electronic state in our DFT code, in which at least one calculation stopped for want of memory (144 atoms): 238 s on 16 vCPUs (AMD EPYC).", "r²SCAN+rVV10 search for a lower electronic state in our DFT code (144 atoms): 15 s on one H200."]}